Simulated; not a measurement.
{"formula": "ScHf2Ge2", "space_group": "P4/mbm", "property": "orbital make-up of the electronic states", "method": {"name": "r²SCAN, with Löwdin's projections of the states", "program": "our DFT code", "known_error": "In our tests on 61 crystals, our DFT code and VASP agreed within 0.05 eV on a centre and 1 point on a share nine times in ten, but another choice of orbitals often changes a share by 10 to 60% of itself, and typically moves a centre by 0.1 eV, or by 0.3 for an early metal's d and 0.7 for a metal's p."}, "notes": ["Our DFT code projects the states on free atoms' orbitals, made orthogonal by Löwdin's method, and our own script averages over energy, so counts and shares are approximate.", "A shell's centre is the mean energy of the middle 80% of its filled states, over all its element's atoms, and its marks are the means around their 10% and 90% points. Its count includes its share of the bonds, so a formally empty shell has one too.", "Energies are from the Fermi level, and states are counted down to −17 eV. A shell may have gaps between its marks, so its centre is a mean and needn't be a level. Weight in a distant band can pull a mark far out, and the centre too.", "Densities of states are of both spins, and are converged to about 5%, except beside narrow peaks and in dips. Those at the Fermi level are averaged over about 0.1 eV, so beside a steep edge they take in its tail.", "The rest of the states lies in shells that aren't named, such as most elements' outer s, or in no orbital, as between the atoms. Most metals' empty p shells aren't projected on, so their neighbours' counts and shares take in part of that weight.", "The d shell of Sc is wide enough to take in part of the neighbours' states, so its weight in the filled states and at the Fermi level can be too high.", "These states are calculated without spin–orbit coupling, which would split Hf 5d."], "caution": "The crystal's structure or ground state is in some doubt; see the notes after the results.", "structure": {"cell": {"a": 7.131, "c": 3.742}, "sites": [["Sc", "2a", 0, 0, 0], ["Hf", "4h", 0.1661, 0.6661, 0.5], ["Ge", "4g", 0.3668, 0.8668, 0]], "relaxed_in": "r²SCAN", "starting_structure": "a calculated one from the Alexandria database"}, "values": {"filled_shells": {"Sc 3d": {"electrons_per_atom": 1.8, "centre_eV": -1.5, "lower_mark_eV": -5.2, "upper_mark_eV": -0.2}, "Hf 5d": {"electrons_per_atom": 3.2, "centre_eV": -2.11, "lower_mark_eV": -6.7, "upper_mark_eV": -0.4}, "Ge 4s": {"electrons_per_atom": 1.3, "centre_eV": -9.19, "lower_mark_eV": -10.8, "upper_mark_eV": -6.0}, "Ge 4p": {"electrons_per_atom": 3.1, "centre_eV": -3.13, "lower_mark_eV": -5.9, "upper_mark_eV": -1.2}}, "states_at_the_fermi_level_per_eV_per_atom": 0.58, "mean_states_per_eV_per_atom_in_ranges_from_the_fermi_level": {"−1.5 to 0 eV": 0.67, "−0.3 to 0 eV": 0.59, "0 to 0.3 eV": 0.7, "0 to 1.5 eV": 0.45}, "shares_at_the_fermi_level_percent": {"Hf 5d": 53, "Sc 3d": 32, "Ge 4p": 6, "the rest": 9}, "states_at_the_fermi_level_per_eV_per_atom_of_its_element": {"Sc 3d": 0.92, "Hf 5d": 0.77, "Ge 4s": 0.005, "Ge 4p": 0.091}}, "ground_state": {"method": "r²SCAN", "program": "our DFT code", "energy_above_hull_meV_per_atom": 73, "magnetic_order": "ferromagnetic", "kind_of_order_is_decided_in_this_method": false}, "notes_on_the_results": {"notes": ["Within 1.5 eV of the Fermi level the density of states, per eV and atom and averaged over about 0.1 eV, is highest (0.96) at −0.85 eV. It stays above half of that from −1.48 to +0.58 eV. Within 1.5 eV of the Fermi level it is lowest (0.26) at +1.20 eV.", "The remaining notes are on the crystal's structure and ground state.", "The magnetic order is undecided, since the lowest states are too close to rank with confidence. DFT often gives a metal weak moments that the real one lacks, so this one's may not be real.", "The moments vanish in a run with spin–orbit coupling, so the magnetic order that is given may exist only without it."]}, "run_times": {"this_property": ["Our DFT code, r²SCAN single point with density of states (10 atoms, 250 k-points, 1,458-point k-mesh for the density of states, spin-polarised): 72 s on 16 vCPUs (Intel Xeon)."]}}